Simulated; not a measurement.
{"formula": "InSe", "space_group": "R3m", "property": "a dopant's or impurity's charge states, levels and formation energy", "of": {"defect": "interstitial H"}, "series": ["Guests between the atoms in InSe (R3m)", "H between the atoms in different crystals"], "results": {"r²SCAN+rVV10": {"method": {"name": "r²SCAN+rVV10 supercell at one k-point, searched from several starting structures in PBEsol, corrected for its size, and set against HSE06's band edges, with the energies of the states that are stable or nearly so from a larger supercell of 128 atoms at four k-points", "program": "VASP 6.6.1 for the supercells and the alignment of the band edges, and our DFT code for the host's permittivities, gap in HSE06 and competing phases, with our own scripts for the search, the relaxations and the size correction", "known_error": "As it's run here, 10 levels of interstitial hydrogen were 0.07 eV from measured ones on average, or 25% of their mean depth, and mostly too deep. The tests of the method as it's run here weren't blind: the calculation, and our rules for which values count, were refined after results on those cases had been seen, though nothing was fitted to them. With earlier builds and no larger supercell, a blind test passed our mark on hydrogen in eight semiconductors, whose depths were 0.07 eV from measured ones on average (17% of the mean depth). Formation energies were checked only for 8 interstitial 3d metals in Si, and were 0.43 eV (16%) from measured ones on average, and mostly too low.", "formation_energies": "They are VASP's, all lowered by 0.01 eV, which is our DFT code's difference from it on single points at a charge of +1, each with its own elements. That is because VASP's PAW files here are lighter."}, "values": {"host_band_gap_in_HSE06_eV": 1.16, "stable_charges": [1, -1], "transition_levels": [{"charges": "+1/-1", "above_valence_band_eV": 0.74, "below_conduction_band_eV": 0.42}], "formation_energy_with_fermi_level_at_valence_band_top_eV": {"+1": 1.07, "0": 2.19, "-1": 2.55}, "formation_energy_with_fermi_level_in_mid_gap_eV": 1.65, "growth_for_these_energies": {"favours_the_defect": "most", "chemical_potentials_from_elements_at_0_K_eV": {"H": -0.71}, "in_equilibrium_with": ["H₂ gas at 1000 K and 1 bar"]}, "capture_of_a_carrier": {"check_of_the_relaxation_energy": {"method": "r²SCAN+rVV10 in VASP, on its own structures, corrected for each cell's size", "in_the_first_supercell_at_one_k_point_eV": 0.13, "in_128_atoms_with_four_k_points_eV": 0.22}, "doubt": "In r²SCAN+rVV10 a larger supercell with four k-points makes the relaxation energy 69% higher. Neither cell's value is known to be right. This capture's own is the first cell's, so it and the distance, Huang–Rhys factor, barrier and emission that go with it can't be trusted. The zero-phonon line doesn't depend on it.", "charge_before": 0, "captures": "electron", "zero_phonon_line_eV": 0.8, "relaxation_energy_eV": 0.13, "mean_phonon_energy_meV": null, "huang_rhys_factor": null, "classical_barrier_to_nonradiative_capture_eV": null, "emission_peak_if_radiative_eV": null, "emission_width_at_300_K_eV": null}}, "bader_charges": {"method": "Bader's partition of r²SCAN+rVV10's density in our DFT code, on VASP's structures and spins, in units of e. They are usually much smaller than formal charges.", "by_the_cell's_charge": {"+1": {"guest": -0.43, "nearest_neighbours": [{"element": "In", "count": 2, "mean_charge": 1.14, "in_the_perfect_crystal": 0.77}]}, "−1": {"guest": -0.55, "nearest_neighbours": [{"element": "In", "count": 3, "mean_charge": 0.84, "in_the_perfect_crystal": 0.77}]}}}, "second_code": {"method": "Our DFT code repeated the stable states in r²SCAN+rVV10 as single points on VASP's structures and spins, with its own PAW files and its own energies of the elements. It then searched each for a lower electronic state, with the spin free and the atoms held. The structures, the band edges, any change in a larger supercell and any hydrogen-like estimate are taken from the first calculation, so those aren't checked.", "levels_above_valence_band": {"(+1/−1)": {"VASP_eV": 0.74, "dft_eV": 0.75, "difference_as_percent_of_the_gap": 1.3}}, "formation_energy_from_the_elements_in_mid_gap": {"VASP_eV": 0.96, "dft_eV": 0.94, "difference_as_percent": -1.6}, "search_by_charge": {"+1": "It found no state more than 0.05 eV lower.", "−1": "It found no state more than 0.05 eV lower."}}}, "HSE06": {"method": {"name": "HSE06 supercell at one k-point, with the atoms relaxed from where r²SCAN+rVV10 left them after a search in PBEsol, and corrected for its size, with r²SCAN+rVV10's changes of energy in a larger supercell of 128 atoms at four k-points", "program": "Our DFT code, after the semilocal runs in VASP 6.6.1, with our own scripts for the search, the relaxations and the size correction", "known_error": "As it's run here, 10 levels of interstitial hydrogen were 0.06 eV from measured ones on average, or 23% of their mean depth. The tests of the method as it's run here weren't blind: the calculation, and our rules for which values count, were refined after results on those cases had been seen, though nothing was fitted to them. With an earlier build of VASP, no larger supercell and the atoms held, a blind test passed our mark on hydrogen in eight semiconductors, whose depths were 0.09 eV from measured ones on average (20% of the mean depth)."}, "values": {"host_band_gap_eV": 1.15, "stable_charges": [1, -1], "transition_levels": [{"charges": "+1/-1", "above_valence_band_eV": 0.82, "below_conduction_band_eV": 0.33}]}}, "DD-RSH-CAM": {"method": {"name": "DD-RSH-CAM supercell at one k-point, with the atoms relaxed from where r²SCAN+rVV10 left them after a search in PBEsol, and corrected for its size, with r²SCAN+rVV10's changes of energy in a larger supercell of 128 atoms at four k-points", "program": "Our DFT code, after the semilocal runs in VASP 6.6.1, with our own scripts for the search, the relaxations and the size correction", "known_error": "As it's run here, 10 levels of interstitial hydrogen were 0.18 eV from measured ones on average, or 67% of their mean depth, and mostly too deep. We count that as a miss. The tests of the method as it's run here weren't blind: the calculation, and our rules for which values count, were refined after results on those cases had been seen, though nothing was fitted to them. With an earlier build of VASP, no larger supercell and the atoms held, a blind test passed our mark on hydrogen in eight semiconductors, whose depths were 0.13 eV from measured ones on average (29% of the mean depth)."}, "values": {"host_band_gap_eV": 1.45, "stable_charges": [1, -1], "transition_levels": [{"charges": "+1/-1", "above_valence_band_eV": 0.93, "below_conduction_band_eV": 0.52}]}}}, "agreement": "The functionals r²SCAN+rVV10, HSE06 and DD-RSH-CAM agree that this defect can turn positive (a donor level) or negative (an acceptor level), and that it is stable at a charge of +1 and −1. A level counts here however deep it is, and needn't dope the crystal. The one level that can be compared is (+1/−1): r²SCAN+rVV10, HSE06 and DD-RSH-CAM put it 64%, 71% and 64% of the way up their gaps, and differ by 7% of the gap. These results aren't independent: the hybrids start from r²SCAN+rVV10's structures and spins, or from each other's, and try no other charge, and r²SCAN+rVV10 takes HSE06's band edges.", "formation_energy_from_the_elements_in_mid_gap": {"about": "The guest comes from its element at 0 K, and any atom that it replaces returns to its own, so no compound limits their chemical potentials. The Fermi level is in the middle of HSE06's gap, and each method has its own lowest charge there. The elements have r²SCAN's structures and magnetic orders in each method, but for weak moments and moves worth under 0.05 eV, and any change that r²SCAN found in a larger supercell is added in each. Unless it's noted otherwise, the r²SCAN and rev-vdW-DF2 values are VASP's, shifted by our DFT code's difference from it on single points in r²SCAN. The HSE06 value comes from the same code and supercells as its levels, with no dispersion forces. The rev-vdW-DF2 value comes from single points in VASP on r²SCAN's structures and spins, at each charge within 0.5 eV of the lowest in r²SCAN. HSE06's and rev-vdW-DF2's formation energies haven't been checked against measurements.", "r²SCAN+rVV10": {"program": "VASP, shifted towards our DFT code", "charge": 1, "energy_eV": 0.94}, "HSE06": {"program": "our DFT code", "charge": 1, "energy_eV": 0.97, "by_charge_with_fermi_level_at_valence_band_top_eV": {"+1": 0.39, "−1": 2.03}}, "rev-vdW-DF2": {"program": "VASP, shifted towards our DFT code", "charge": 1, "energy_eV": 1.04}, "agreement": {"on_the_sign": "they agree", "spread_eV": 0.1, "spread_as_percent_of_the_mean_size": 10}}, "explaining_quantities": {"about": "These are for the first supercell, and the charges that came out stable, except those whose energy is only an estimate. Each functional relaxes from the last one's structure, and stops once it's predicted to gain under 8 meV more (16 in r²SCAN, after its first step), so distances may be a few hundredths of an Å off its own minimum, or still the last one's. One k-point can split bonds that should be equal, by as much as 6% for a soft centre in a narrow gap, and so a splitting of that size doesn't show a real distortion. A guest's move off its site may be false too. Orbitals are Kohn–Sham ones at the supercell's one k-point, which misses the band edges, and count from that functional's own valence-band top with no correction for the cell's charge, so they aren't transition levels. The nearest atoms needn't all be bonded.", "host_band_edges_on_r²SCAN+rVV10's_structure_with_the_mean_potentials_aligned": {"r²SCAN+rVV10": {"valence_band_top_eV": 0.0, "conduction_band_bottom_eV": 0.79}, "HSE06": {"valence_band_top_eV": -0.2, "conduction_band_bottom_eV": 0.96}}, "host_static_permittivity_in_r²SCAN_principal_values": [7.6, 10.7, 10.7], "r²SCAN+rVV10": {"moments_and_shares": "within VASP's atomic spheres", "by_charge": {"+1": {"nearest_atoms_Å": {"In": [1.88, 1.91], "Se": [3.6, 3.62]}, "largest_move_of_a_host_atom_Å": 0.59, "the_cell's_moment_μB": 0, "highest_filled_orbital": {"eV": -0.23, "percent_on_the_guest": 0}, "lowest_empty_orbital": {"eV": 1.3, "percent_on_the_guest": 1}}, "-1": {"no_atom_moved_in_this_functional": true, "nearest_atoms_Å": {"In": [2.16, 2.24, 2.28, 3.12]}, "largest_move_of_a_host_atom_Å": 0.24, "the_cell's_moment_μB": 0, "highest_filled_orbital": {"eV": 0.01, "percent_on_the_guest": 4}, "lowest_empty_orbital": {"eV": 1.67, "percent_on_the_guest": 0}}}}, "HSE06": {"moments_and_shares": "Hirshfeld's and Voronoi's, in our DFT code", "by_charge": {"+1": {"nearest_atoms_Å": {"In": [1.85, 1.91], "Se": [3.6, 3.62]}, "largest_move_of_a_host_atom_Å": 0.57, "the_cell's_moment_μB": 0, "highest_filled_orbital": {"eV": -0.25, "percent_on_the_guest": 0}, "lowest_empty_orbital": {"eV": 1.76, "percent_on_the_guest": 9}}, "-1": {"no_atom_moved_in_this_functional": true, "nearest_atoms_Å": {"In": [2.16, 2.24, 2.28, 3.12]}, "largest_move_of_a_host_atom_Å": 0.24, "the_cell's_moment_μB": 0, "highest_filled_orbital": {"eV": 0.02, "percent_on_the_guest": 6}, "lowest_empty_orbital": {"eV": 2.09, "percent_on_the_guest": 1}}}}, "DD-RSH-CAM": {"moments_and_shares": "Hirshfeld's and Voronoi's, in our DFT code", "by_charge": {"+1": {"nearest_atoms_Å": {"In": [1.85, 1.91], "Se": [3.61, 3.62]}, "largest_move_of_a_host_atom_Å": 0.56, "the_cell's_moment_μB": 0, "highest_filled_orbital": {"eV": -0.28, "percent_on_the_guest": 0}, "lowest_empty_orbital": {"eV": 2.04, "percent_on_the_guest": 10}}, "-1": {"no_atom_moved_in_this_functional": true, "nearest_atoms_Å": {"In": [2.16, 2.24, 2.28, 3.13]}, "largest_move_of_a_host_atom_Å": 0.24, "the_cell's_moment_μB": 0, "highest_filled_orbital": {"eV": -0.01, "percent_on_the_guest": 6}, "lowest_empty_orbital": {"eV": 2.38, "percent_on_the_guest": 1}}}}}, "structure": {"host": {"relaxed_in": "r²SCAN+rVV10", "relaxed_by": "our DFT code", "cell": {"a": 4.019, "c": 25.252}, "sites": [["In", "3a", 0, 0, 0], ["In", "3a", 0, 0, 0.1103], ["Se", "3a", 0, 0, 0.2832], ["Se", "3a", 0, 0, 0.4938]], "starting_structure": "a calculated one from the Materials Project"}, "defect_in_r²SCAN+rVV10": {"supercell_vectors_Å": [[-8.038, 2.32, -8.417], [-2.01, -8.122, -8.417], [-10.048, 1.16, 8.417]], "the_16_nearest_atoms_from_the_guest_by_charge_Å": {"+1": [["In", -0.03, 0.0, -1.88], ["In", -0.03, 0.0, 1.91], ["Se", 2.09, -1.22, 2.67], ["Se", -0.02, 2.45, 2.66], ["Se", -2.16, -1.22, 2.64], ["Se", 2.06, -1.19, -2.78], ["Se", -0.03, 2.41, -2.77], ["Se", -2.12, -1.2, -2.76], ["In", 1.96, -3.51, 1.32], ["In", 4.02, 0.04, 1.32], ["In", 2.02, 3.51, 1.32], ["In", 4.01, 0.03, -1.46], ["In", 1.97, -3.5, -1.46], ["In", -2.08, 3.49, 1.32], ["In", -2.05, -3.53, 1.31], ["In", 2.01, 3.51, -1.46]], "-1": [["In", 1.78, -1.01, -0.7], ["In", -1.86, -1.02, -0.71], ["In", -0.02, 2.17, -0.71], ["In", 2.05, -1.16, 2.05], ["In", -2.07, -1.16, 2.04], ["In", -0.01, 2.37, 2.04], ["Se", -0.04, -2.36, -2.1], ["Se", 2.04, 1.23, -2.1], ["Se", -2.09, 1.24, -2.08], ["Se", -0.02, -2.29, 3.3], ["Se", 2.0, 1.18, 3.32], ["Se", -2.02, 1.18, 3.31], ["In", -0.04, -4.62, -0.76], ["In", 4.0, 2.36, -0.76], ["In", -4.05, 2.36, -0.74], ["Se", 3.91, -2.27, -1.99]]}}}, "notes": {"on all the methods": ["Charges from +1 to −1 were calculated, in a supercell of 48 atoms whose images lie 11.9 Å apart. There, at one mean-value k-point, away from Γ, VASP relaxed 62 defect structures with PBEsol, and then, with r²SCAN+rVV10, the best at each charge that the defect held. A relaxation stops, often at its first step in the second functional, once it is predicted to gain under 4 meV more in the first or 8 meV in the second (16 after its first step), and that gain is counted. One that runs out of steps may have up to 50 meV left. The size correction (after Kumagai and Oba) uses a static permittivity of 7.6 to 10.7 by axis. Of the structures in PBEsol, 36 began from random places, at charges of +1, 0 and −1. Where PBEsol left other forms near the best there, the lowest few were relaxed in r²SCAN+rVV10 too. Last, two in PBEsol began from the best structure of a nearby charge. That stage, with its finds carried to nearby charges, lowered the first supercell's own state by 0.10 eV at +1. Since the first supercell's size can decide between close structures, two more of them, at a charge of −1, were relaxed in r²SCAN+rVV10 in a larger one too. No clearly lower state came of that.", "Only its likeliest places and some random ones were calculated, so a lower one may have been missed.", "Only the nearest neighbours are listed, so longer bonds may be left out.", "Every value leaves out spin–orbit coupling, which in r²SCAN+rVV10 narrows the host's gap by 0.02 eV (3%).", "The host was relaxed with its symmetry kept. On a coarser k-mesh that both codes took, VASP's gap with the supercell's PAW files differs from our DFT code's in HSE06 by −0.017 eV (−1.5%), and in DD-RSH-CAM by −0.008 eV (−0.5%).", "DD-RSH-CAM's share of exact exchange comes from the electronic permittivity in r²SCAN, and wasn't made self-consistent. Fitted to the screening in the random-phase approximation on r²SCAN's bands, its inverse range is 1.18 Å⁻¹.", "The search can still miss a lower structure. In 91 settled defects of a random sample, twelve further random starting structures at each charge that they held lowered the least energy at some Fermi level by over 0.1 eV in 11, in r²SCAN's first supercell. The median of those falls was 0.4 eV (17% of the gap), and the largest 1.9 eV. Counting unstable charges too, 27 of 424 states fell by over 0.1 eV. This record's values include no such further random structures.", "At a charge of +1, the stage with random starts replaced the search's earlier state, for a gain of under 0.5 eV. That earlier state didn't go on to any larger supercell or hybrid, where it could be the lower. ", "To scale any error here, 0.1 eV is 8.7% of this crystal's gap in HSE06. The tests and other runs of ours that the methods' notes cite mostly used earlier builds of the programs."], "on r²SCAN+rVV10": ["Aligned by the mean electrostatic potential, HSE06's valence-band top lies 0.20 eV below r²SCAN+rVV10's, and its conduction-band bottom 0.17 eV above r²SCAN+rVV10's, whose gap is 0.79 eV with the supercell's settings. Unless it is said below, a deep level stays put while those edges move, so its depth changes by that edge's shift.", "With r²SCAN+rVV10, VASP also relaxed the states that are stable or nearly so in a larger supercell, of 128 atoms whose images lie 16.1 Å apart, and corrected them likewise. That changed their energies by +0.02 eV at +1, +0.07 eV at 0 and +0.05 eV at −1. In that cell they and the perfect crystal were last relaxed with four k-points in place of one, which by itself changed their energies by up to 0.02 eV. The results include those changes, while the structures and the relaxation that follows a capture are the first cell's. Any other charge takes the change of the nearest one that was repeated. Counting from the valence-band top, the first cell alone gave (+1/−1) at 0.72 eV.", "The level (+1/−1) takes more than one electron at once (negative U), and there the charge 0 lies 0.38 eV higher.", "At a charge of +1, it has 2 In at 1.88 to 1.91 Å. At a charge of −1, it has 3 In at 2.16 to 2.28 Å.", "At a charge of 0 the defect can capture an electron from the conduction-band bottom, which frees 0.80 eV. The atoms then move, by 1.4 amu^½ Å in mass-weighted distance, and give 0.13 eV to phonons. Of that relaxation, 0.06 eV is the correction for the cell's size, mostly for the ions' polarisation beyond it. The motion and its forces are only those within the cell. They relax too little within the cell for the phonons' energy to be told from noise. Any error in HSE06's gap passes into these energies. This capture is at the level (0/−1), 0.36 eV above the valence-band top and 0.80 eV below the conduction-band bottom. That isn't among the levels above, since the state at a charge of 0 misses being stable by 0.38 eV where it comes nearest. In that state, with one unpaired electron, it has 3 In at 2.23 to 2.35 Å. In our tests of an earlier version of this method in GaN, emission peaks were 0.15 to 0.9 eV too low, or 4 to 26% of its gap. In r²SCAN+rVV10 a larger supercell with four k-points makes the relaxation energy 69% higher. Neither cell's value is known to be right. This capture's own is the first cell's, so it and the distance, Huang–Rhys factor, barrier and emission that go with it can't be trusted. The zero-phonon line doesn't depend on it.", "H₂ is taken as no richer than at 1000 K and 1 bar, and all else is at 0 K.", "The chemical potentials rest on energies at 0 K in r²SCAN+rVV10, by our DFT code, of the elements, the host and any competing phases, each relaxed within its symmetry and searched for lower magnetic states in small cells. Those phases were picked from lists of known and predicted crystals by earlier calculations and learned potentials' estimates, so one may have been missed. Unmeasured cells that seem to be only the host with a little of the guest weren't counted."], "on HSE06": ["Our DFT code then relaxed the perfect cell and three of the defect's structures in HSE06, on the same lattice but without dispersion forces. The perfect cell's atoms moved by up to 0.02 Å, which gained 0.04 eV, and the defect's structures were given the same moves beforehand. The valence-band top and the gap of 1.15 eV are HSE06's by our DFT code for the crystal's own cell, whose atoms were relaxed likewise, but on a k-mesh and with its symmetry kept. That narrowed the gap by 0.01 eV.", "At each structure's end our DFT code searched for a lower electronic state, with the net spin free. The atoms were held in that search, so it can miss a state that is lower only once they have moved. For the states that count it found none more than 0.03 eV lower.", "With r²SCAN+rVV10, VASP also relaxed the states that are stable or nearly so in a larger supercell, of 128 atoms whose images lie 16.1 Å apart, and corrected them likewise. That changed their energies by +0.02 eV at +1, +0.07 eV at 0 and +0.05 eV at −1. In that cell they and the perfect crystal were last relaxed with four k-points in place of one, which by itself changed their energies by up to 0.02 eV. HSE06 wasn't run in that cell, and its energies at those charges are given the same changes. Any other charge takes the change of the nearest one that was repeated.", "As the Fermi level rises through the gap, the defect's charge goes from +1 to −1. (+1/−1) lies 0.82 eV above the valence-band top and 0.33 eV below the conduction-band bottom. It takes more than one electron at once (negative U), and there the charge 0 lies 0.31 eV higher by a hydrogen-like estimate.", "Counting from the valence-band top, the study from r²SCAN+rVV10's energies, in HSE06's gap of 1.16 eV on r²SCAN's structure, has (+1/−1) at 0.74 eV.", "At a charge of +1, it has 2 In at 1.85 to 1.91 Å. At a charge of −1, it has 3 In at 2.16 to 2.28 Å.", "The defect's own relaxation in HSE06 gained 0.00 eV at +1, 0.01 eV at 0 and 0.00 eV at −1.", "From H₂ gas at 1000 K and 1 bar, whatever else that would form, H⁺ costs 1.10 eV with the Fermi level at the valence-band top."], "on DD-RSH-CAM": ["Our DFT code then relaxed the perfect cell and three of the defect's structures in DD-RSH-CAM, on the same lattice but without dispersion forces. The perfect cell's atoms moved by up to 0.01 Å, which gained 0.04 eV, and the defect's structures were given the same moves beforehand. The valence-band top and the gap of 1.45 eV are DD-RSH-CAM's by our DFT code for the crystal's own cell, whose atoms were relaxed likewise, but on a k-mesh and with its symmetry kept. That narrowed the gap by 0.03 eV. DD-RSH-CAM's share of exact exchange falls from 100% at short range to 14% at long range, which is the inverse of the crystal's electronic permittivity, and is half way between at 0.4 Å.", "At each structure's end our DFT code searched for a lower electronic state, with the net spin free. The atoms were held in that search, so it can miss a state that is lower only once they have moved. For the states that count it found none more than 0.03 eV lower.", "With r²SCAN+rVV10, VASP also relaxed the states that are stable or nearly so in a larger supercell, of 128 atoms whose images lie 16.1 Å apart, and corrected them likewise. That changed their energies by +0.02 eV at +1, +0.07 eV at 0 and +0.05 eV at −1. In that cell they and the perfect crystal were last relaxed with four k-points in place of one, which by itself changed their energies by up to 0.02 eV. DD-RSH-CAM wasn't run in that cell, and its energies at those charges are given the same changes. Any other charge takes the change of the nearest one that was repeated.", "As the Fermi level rises through the gap, the defect's charge goes from +1 to −1. (+1/−1) lies 0.93 eV above the valence-band top and 0.52 eV below the conduction-band bottom. It takes more than one electron at once (negative U), and there the charge 0 lies 0.50 eV higher by a hydrogen-like estimate.", "Counting from the valence-band top, the study from r²SCAN+rVV10's energies, in HSE06's gap of 1.2 eV, has (+1/−1) at 0.74 eV. That puts (+1/−1) 0.42 eV below HSE06's conduction-band bottom.", "At a charge of +1, it has 2 In at 1.85 to 1.91 Å. At a charge of −1, it has 3 In at 2.16 to 2.28 Å.", "The defect's own relaxation in DD-RSH-CAM gained 0.00 eV at +1, 0.02 eV at 0 and 0.00 eV at −1.", "From H₂ gas at 1000 K and 1 bar, whatever else that would form, H⁺ costs 0.98 eV with the Fermi level at the valence-band top."]}, "run_times": ["HSE06 single point, with a search for lower states, in our DFT code (48 atoms): 355 s on 8 vCPUs (AMD EPYC).", "HSE06 relaxation, with a search for lower states, in our DFT code, 4 runs (48 to 49 atoms): 563 to 1,309 s each on 8 vCPUs (AMD EPYC, Intel Xeon).", "HSE06 band edges of the host in our DFT code, 2 runs (4 atoms): 13 to 32 s each on 16 vCPUs (AMD EPYC, Intel Xeon).", "HSE06 relaxation of the host's own cell in our DFT code (4 atoms): 19 s on 8 vCPUs (Intel Xeon).", "DD-RSH-CAM single point, with a search for lower states, in our DFT code (48 atoms): 733 s on 8 vCPUs (AMD EPYC).", "DD-RSH-CAM relaxation, with a search for lower states, in our DFT code, 4 runs (48 to 49 atoms): 517 to 1,517 s each on 8 vCPUs (AMD EPYC).", "DD-RSH-CAM band edges of the host in our DFT code, 2 runs (4 atoms): 20 to 46 s each on 16 vCPUs (AMD EPYC, Intel Xeon).", "DD-RSH-CAM relaxation of the host's own cell in our DFT code (4 atoms): 23 s on 8 vCPUs (Intel Xeon).", "HSE06 single point of a reference in our DFT code (2 atoms): 5 s on 8 vCPUs (AMD EPYC).", "DD-RSH-CAM single point of a reference in our DFT code (2 atoms): 7 s on 8 vCPUs (AMD EPYC).", "r²SCAN+rVV10 single point, with a search for lower states, in our DFT code, 3 runs (48 to 49 atoms): 59 to 83 s each on 8 vCPUs (AMD EPYC, Intel Xeon).", "r²SCAN+rVV10 single point of a reference in our DFT code (2 atoms): 4 s on 8 vCPUs (AMD EPYC)."]}